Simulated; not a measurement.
{"formula": "Rb2CuTaSe4", "space_group": "Fddd", "property": "point defect", "of": {"defect": "Ti on Ta's site"}, "method": {"name": "r²SCAN+rVV10 supercell at one k-point, searched from several starting structures in PBEsol, corrected for its size, and set against HSE06's band edges", "program": "VASP 6.6.1, with our DFT code for the band edges and the permittivity, and pydefect 0.10.1 for the correction", "known_error": "Twenty-four acceptors' levels were 0.26 eV from measured ones on average, and mostly too deep, and localised holes were up to 0.8 eV too deep; formation energies were 0.5 eV off for Schottky and Frenkel pairs, nearly all in halides, and a like calculation of neutral oxygen vacancies was 0.8 eV off."}, "notes": ["Charges from +1 to −1 were calculated, in a supercell of 48 atoms whose images lie 11.0 Å apart. There, at one mean-value k-point, away from Γ, VASP relaxed seven defect structures with PBEsol, and then, with r²SCAN+rVV10, the best at each charge that the defect held. A relaxation stops, often at its first step in the second functional, once it is predicted to gain under 4 meV more in the first or 8 meV in the second, and that gain is counted. One that runs out of steps may have up to 50 meV left. The size correction (after Kumagai and Oba) uses a static permittivity of 6.3 to 7.5 by axis.", "Where Ti has a partly filled d or f shell, its levels are less sure, since r²SCAN misplaces such a shell.", "The remaining notes are on the crystal's structure and ground state.", "r²SCAN+rVV10 puts Cu's and Ag's filled d levels too high, so such a compound's gap is typically 0.6 to 1.1 eV too narrow, and can close."], "caution": "Some of these results are doubtful; see the notes after them.", "structure": {"origin_choice": 2, "cell": {"a": 5.737, "b": 13.816, "c": 24.436}, "sites": [["Rb", "16g", 0.125, 0.125, 0.4457], ["Cu", "8a", 0.125, 0.125, 0.125], ["Ta", "8b", 0.125, 0.125, 0.625], ["Se", "32h", 0.1198, 0.2747, 0.9314]], "relaxed_in": "r²SCAN+rVV10", "starting_structure": "a measured one from the Crystallography Open Database"}, "values": {"host_band_gap_eV": 2.91, "stable_charges": [0, -1], "further_charges_may_be_stable": true, "transition_levels": [{"charges": "0/-1", "above_valence_band_eV": 0.96, "below_conduction_band_eV": 1.95, "kind": "hole localised at the defect"}], "formation_energy_with_fermi_level_at_valence_band_top_eV": {"0": 0.48, "-1": 1.45}, "formation_energy_with_fermi_level_in_mid_gap_eV": -0.01, "growth_for_these_energies": {"favours_the_defect": "most", "chemical_potentials_from_elements_at_0_K_eV": {"Ti": -3.67, "Ta": -3.05}, "in_equilibrium_with": ["solid Rb₃TaSe₄ (structure by analogy)", "solid TiSe₂ from the Materials Project", "solid Rb₄Ti₃Se₁₄ (structure by analogy)", "solid Rb₂Cu₂TiSe₄ from OQMD"]}, "unpaired_electrons": {"0": 1, "-1": 0}}, "ground_state": {"method": "r²SCAN+rVV10", "program": "our DFT code", "energy_above_hull_meV_per_atom": 0, "magnetic_order": "none"}, "notes_on_the_results": {"notes": ["Aligned by the mean electrostatic potential, HSE06's valence-band top lies 0.42 eV below r²SCAN+rVV10's, and its conduction-band bottom 0.24 eV above r²SCAN+rVV10's, whose gap is 2.24 eV with the supercell's settings. These values leave out spin–orbit coupling, which narrows the ground state's gap by 0.04 eV. Unless it is said below, a deep level stays put while those edges move, so its depth changes by that edge's shift.", "At the level (0/−1) the hole is localised on a single Cu (one with 4 Se neighbours). Its energy is taken from the orbital that it empties, in the distorted cell with that orbital filled, since r²SCAN would spread it out, and moves with the valence-band top from r²SCAN to HSE06. In our tests holes that spread this far over their neighbours came out 0.2 to 0.3 eV too deep in a cell of the usual size. It isn't known whether the defect can turn positive, since no starting structure put a second hole into the first one's distortion.", "At a charge of −1, it has 4 Se at 2.39 Å and 2 Cu at 2.88 Å, where Ta had 4 Se at 2.41 Å and 2 Cu at 2.87 Å. At a charge of 0 the defect has the localised hole. 37% of its orbital is on one Cu, with 24% in all on two Se and 9% on another Cu, up to 5.8 Å away. The first Cu's 4 bonds to Se, of 2.44 Å, shorten by 0.03 Å.", "The following capture's numbers are only for information, and aren't settled, since the carrier is loosely trapped, and in GaN such a one's emission came out 0.8 eV too low. At a charge of 0 the defect can capture an electron from the conduction-band bottom, which frees 1.95 eV. The atoms then move, by 3.1 amu^½ Å in mass-weighted distance, and give 0.23 eV to phonons, so the emission peaks at 1.71 eV. Of that relaxation, 0.12 eV is the correction for the cell's size, mostly for the ions' polarisation beyond it. The motion and its forces are only those within the cell. By the forces that set off that motion, the phonons' mean energy is 19 meV, and so the Huang–Rhys factor is 12. That makes the band 0.16 eV wide at half its height in the cold, and 0.26 eV at 300 K. The two states' parabolas cross 3.1 eV up, which is the classical barrier to capture without light. Any error in HSE06's gap passes into these energies.", "With the Fermi level less than 1.46 eV below the conduction-band bottom its energy is below zero, so it would form until it had pushed the Fermi level back.", "Only the nearest neighbours are listed, so longer bonds may be left out. HSE06 often makes so wide a gap too narrow, by a few tenths of an eV or, in the widest, by over 2 eV, so levels may lie further from one edge or both than is given, and one just inside the true gap may be missed. The edges' error also passes into the formation energies of charged states, and of those with a shallow or localised carrier."]}, "run_times": {"this_property": ["Our DFT code, r²SCAN single point, 2 runs (16 atoms): 17 s (20 k-points) and 29 s (80 k-points) on 4 vCPUs (AMD EPYC).", "Our DFT code, r²SCAN single point with band energies, 2 runs (16 atoms, 20 k-points): 12 s (bands at 27 k-points) and 17 s (bands at 64 k-points) on 16 vCPUs (AMD EPYC).", "Our DFT code, HSE06 single point with band energies (16 atoms, 24 k-points, bands at 4 k-points): 3.4 min on 16 vCPUs (Intel Xeon).", "Our DFT code, r²SCAN single point with band energies (16 atoms, 75 k-points, bands at 4 k-points): 32 s on 4 vCPUs (Intel Xeon).", "Our DFT code, r²SCAN DFPT Γ-point phonons, permittivity and Born charges with their ground state (16 atoms, 40 k-points, further k-points of its own for the field's response): 76 s on 16 vCPUs (Intel Xeon).", "pydefect, finite-size charge corrections, 15 runs: 2 to 3 s each on 4 vCPUs (AMD EPYC), summing to 40 s.", "Its runs, timed or not, include those on the perfect crystal, and any on an element, but not those behind its hull of competing phases."]}}